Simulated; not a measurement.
{"material": "amorphous C₈₄H₁₆ at 2.665 g/cm³", "nominal_atomic_percent": {"C": 84.0, "H": 16.0}, "how_its_cells_were_made": "Learned potentials (NEPs) cooled 6 melts of about 112 atoms (starting temperature 4000 K) at 35 to 140 K/ps, at the stated density. Of several coolings of each, the amorphous one of lowest energy was annealed by the learned potential PET-MAD. The amorphous ones were 4 from NEP89. VASP, in r²SCAN+rVV10 without spin, then relaxed each glass's atoms at 0 K. Springs hindered gas molecules from forming while it was hot. The density is an input. So fast a quench leaves far more dangling bonds than a real film has, and the composition may really crystallise or unmix.", "cell": "Number 1 of 4. One cell's values scatter about the glass's.", "atoms_in_the_cell": {"C": 95, "H": 18}, "structure": {"method": "A learned potential's quench, last relaxed in r²SCAN+rVV10 by our DFT code.", "cubic_cell_side_angstrom": 8.972, "positions_angstrom": {"C": [[1.26, 0.34, 2.47], [3.2, 2.12, 7.61], [1.97, 5.12, 3.24], [7.72, 3.16, 0.2], [7.83, 2.89, 4.83], [0.66, 6.93, 2.25], [8.31, 4.56, 3.12], [1.5, 8.8, 5.18], [1.29, 1.25, 4.52], [4.7, 5.91, 0.01], [0.75, 8.3, 1.65], [7.76, 3.31, 3.48], [7.08, 6.09, 8.56], [6.07, 1.54, 3.07], [6.62, 1.91, 6.86], [6.81, 2.12, 5.43], [0.3, 1.13, 0.07], [0.89, 2.31, 0.63], [2.14, 3.74, 2.71], [4.06, 8.07, 6.51], [4.06, 5.35, 7.9], [2.89, 8.57, 4.82], [2.66, 1.58, 3.81], [7.47, 7.42, 6.38], [4.16, 3.66, 5.98], [0.88, 7.41, 4.98], [4.99, 0.19, 6.36], [4.89, 1.75, 2.09], [4.16, 2.95, 2.5], [7.67, 2.67, 7.73], [5.57, 2.11, 0.74], [6.58, 0.12, 2.91], [3.85, 6.86, 0.78], [6.88, 2.68, 1.14], [0.47, 0.83, 3.41], [2.03, 5.13, 5.6], [8.76, 5.98, 1.34], [6.35, 8.76, 0.41], [8.28, 6.57, 0.09], [0.04, 7.66, 8.5], [0.25, 6.74, 3.72], [2.32, 2.12, 1.06], [1.91, 5.42, 0.27], [6.35, 5.37, 1.78], [7.93, 5.05, 6.79], [5.35, 5.2, 2.85], [7.01, 2.58, 2.56], [2.6, 6.21, 1.11], [3.04, 3.37, 1.54], [4.85, 0.84, 5.07], [0.37, 1.19, 6.68], [2.99, 5.11, 4.44], [8.92, 7.05, 6.09], [4.83, 4.03, 3.3], [5.83, 1.65, 4.55], [3.03, 1.53, 8.86], [8.83, 5.63, 6.0], [2.07, 6.39, 2.41], [0.67, 2.05, 5.62], [5.52, 0.84, 8.86], [8.66, 1.53, 7.8], [6.93, 6.09, 7.1], [3.38, 7.31, 5.29], [6.86, 7.86, 5.17], [5.77, 5.62, 6.26], [0.02, 3.37, 5.62], [2.53, 1.07, 2.28], [7.7, 5.3, 2.14], [2.13, 6.84, 7.25], [8.2, 3.72, 6.85], [0.51, 5.22, 3.79], [3.6, 0.66, 4.46], [3.0, 3.24, 6.83], [0.66, 4.86, 0.66], [3.91, 6.29, 4.41], [2.12, 6.64, 5.77], [3.27, 7.74, 7.58], [0.63, 4.74, 5.19], [6.72, 8.46, 1.69], [2.11, 4.39, 6.93], [5.72, 0.95, 7.34], [3.09, 2.93, 3.62], [3.57, 8.06, 8.89], [6.04, 5.72, 0.46], [0.17, 3.54, 0.49], [3.84, 3.91, 4.47], [0.44, 8.7, 0.4], [4.94, 6.35, 3.56], [4.67, 4.83, 6.77], [0.76, 7.63, 7.27], [3.94, 0.43, 0.32], [3.92, 0.59, 1.84], [2.52, 5.44, 7.9], [6.85, 8.42, 4.08], [1.23, 0.01, 6.68]], "H": [[1.13, 4.07, 7.26], [4.24, 8.68, 2.38], [1.17, 3.27, 2.63], [7.18, 7.49, 1.78], [8.17, 6.91, 3.82], [7.44, 8.24, 7.1], [4.95, 2.93, 6.05], [5.35, 6.56, 5.92], [3.91, 1.54, 7.08], [5.44, 7.28, 3.41], [5.01, 2.88, 0.21], [6.51, 7.98, 8.67], [4.35, 7.17, 1.68], [2.11, 0.33, 7.23], [2.63, 7.15, 2.95], [8.44, 0.52, 3.57], [3.32, 4.02, 0.73], [6.21, 5.17, 5.36]]}}, "density": {"method": "It's an input.", "g_per_cm3": 2.66}, "pressure": {"method": "The static pressure at that density, in r²SCAN+rVV10 by our DFT code.", "known_error": "It was within 1.5 GPa of VASP's in 19 films. It depends on the quench, and isn't a prediction of a deposited film's stress.", "caution": "Some of these results are doubtful; see the notes after them.", "gpa": 18.4, "notes_on_the_results": {"caution": ["At this density the quenched network is strongly compressed, so the values below aren't those of a film that is free of stress."]}}, "thermal_conductivity": {"method": "Calculated by the harmonic theory of Allen and Feldman, in r²SCAN+rVV10 without spin, by our plane-wave PAW DFT code. That relaxed the cell's atoms again at its volume, to 0.003 eV/Å, and found its force constants by perturbation theory, at 500 eV and the k-point (¼, ¼, ¼). They were interpolated to 4×4×4 wavevectors. The long-ranged forces of the Born charges are left out in this cell, where the filled and empty levels at that k-point, which may be a defect's, lie within 0.5 eV, and the levels there are smeared by 0.05 eV. A mode's diffusivity sums its couplings to the others by the heat flux, and we gave that sum's delta function a Gaussian's standard deviation of 2.9 meV, which is four spacings of the lower half of the modes. The modes have Bose–Einstein statistics, and the structure is frozen at every temperature. Anharmonicity, the long free paths of sound waves, any electrons' heat and a film's interfaces are left out.", "known_error": "It failed its check, and can read far too low. For 17 films of silicon nitride, silicon and carbon at room temperature, it gave a median 0.7 of the measured value, and 0.4 to 1.0 for eight in ten. It told them apart no better than one constant does. Hydrogenated silicon came out at a third of the measured value, and a bulk diamond-like carbon at under a tenth. Three carbon films read 0.8 to 1.5 at room temperature, and 0.4 to 0.9 at 100 K.", "cautions": ["Some of these results are doubtful; see the notes after them."], "at_300_k_w_per_m_k": 1.76, "along_x_y_and_z_at_300_k_w_per_m_k": [1.52, 1.73, 2.02], "by_temperature_w_per_m_k": {"100 K": 0.417, "150 K": 0.784, "200 K": 1.15, "250 K": 1.48, "300 K": 1.76, "400 K": 2.18, "500 K": 2.47, "600 K": 2.67}, "notes_on_the_results": {"cautions": ["In this cell, halving or doubling the Gaussian changes the value at 100 K by 29%."]}}, "notes_on_the_results": {"remarks": ["2 of the 6 melts ended with crystallites or stacked layers, and are left out."]}, "run_times": ["r²SCAN+rVV10 relaxation, perturbation theory and Allen–Feldman sums in our DFT code (113 atoms): 370 s on 16 vCPUs (AMD EPYC)."]}